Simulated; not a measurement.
{"formula": "Mg2PuIrO8", "space_group": "Cmmm", "property": "relaxed structure and formation energy", "method": {"name": "r²SCAN", "program": "dft", "known_error": "On compounds of Pa to Cm in our tests, with or without rVV10, it missed over 50 measured formation enthalpies by 0.07 to 0.08 eV per atom and 147 volumes by 2.2% on average."}, "notes": ["A learned potential took the relaxation's first steps, and DFT finished it. No distortion of lower symmetry was looked for, except any that an order of spins or orbitals brings, so the crystal may be unstable against one.", "The values with spin–orbit coupling rest on a further run, with no atom moved and the spins started along c. All the others leave it out. With Pa to Cm we haven't tested the coupling's effect on the formation energy against measurement, and it can differ much between functionals and between programs.", "The hull is built from a list of measured and predicted phases of these elements, in the same method. Most of those were relaxed by a learned potential and then loosely by DFT, which in a few left the potential's cell as it was.", "In our tests the cohesive energies of 22 transition metals missed by 0.4 eV per atom on average, and a compound carries its elements' errors in proportion.", "In our tests the cohesive energies of Th to Cm missed by up to 1 eV per atom.", "The density takes Pu's mass number as 244.", "A label such as O1 counts that element's sites, in the structure's order.", "Our list of phases has no other structure of this formula, so none was compared.", "A partly filled 5f shell has several states in r²SCAN, and a calculation can end in one that is up to 0.1 eV per atom above the lowest, with another gap and another ranking of the magnetic orders.", "The moments on plutonium are the spins alone, without the orbital moment, which opposes the spin and is usually as large or larger. The real moments on plutonium, and their order, may be quite different, or they may vanish.", "Plutonium has no stable isotope, so this crystal is radioactive.", "Its gap is called direct or indirect in the zone of the magnetic cell, which is twice as large as the crystal's primitive cell and folds its bands. r²SCAN puts the filled 5f levels of plutonium too high and the empty ones too low, so the real gap may be much wider than r²SCAN's, as it was by 1.5 to 2 eV in our tests of three dioxides.", "Its two gaps alone don't show whether spin–orbit coupling has inverted the bands.", "The magnetic orders were compared without spin–orbit coupling, which is strong on Ir, and can change which is lowest.", "r²SCAN can choose the wrong magnetic order, or give one to a crystal that really has none."], "values": {"formation_energy_eV_per_atom": -2.11, "energy_above_hull_meV_per_atom": 37, "cohesive_energy_eV_per_atom": 5.15, "band_gap_eV": 0.23, "gap_is_direct": true, "least_direct_gap_eV": 0.23, "density_g_per_cm3": 7.39, "volume_Å3_per_atom": 11.47, "magnetic_order": "antiferromagnetic", "kind_of_order_is_decided_in_this_method": true, "net_moment_μB_per_formula_unit": 0.0, "formation_energy_with_spin_orbit_eV_per_atom": -2.167, "band_gap_with_spin_orbit_eV": 0.2, "dimensions_of_bonding": 3, "is_polar": false, "nearest_neighbours_Å": {"Ir–O": 1.87, "Pu–O": 1.91, "Mg–O": 2.02}, "neighbours": {"Mg": "6 O (2 at 2.02, 2 at 2.08 and 2 at 2.12 Å) [MgO₆ octahedron, angles 78 to 98°]", "Pu": "6 O (2 at 1.91 and 4 at 2.09 Å) [PuO₆ octahedron, angles 79 to 101°]", "Ir": "6 O (2 at 1.87 and 4 at 2.00 Å) [IrO₆ octahedron, angles 83 to 97°]", "O1": "1 Pu at 1.91 Å and 2 Mg at 2.12 Å", "O2": "1 Ir at 1.87 Å and 2 Mg at 2.02 Å", "O3": "1 Ir at 2.00 Å, 1 Mg at 2.08 Å and 1 Pu at 2.09 Å"}, "shortest_distances_of_other_pairs_Å": {"Mg–Mg": 2.94, "Pu–Ir": 3.11, "Mg–Ir": 3.56, "Mg–Pu": 3.64}, "lowest_mixture_of_other_formulas": [{"formula": "MgIr2O6", "space_group": "P4_2/mnm", "share_of_atoms": 0.375, "formation_energy_eV_per_atom": -1.348, "structure_is_by_analogy": true}, {"formula": "MgO", "space_group": "Fm-3m", "share_of_atoms": 0.25, "formation_energy_eV_per_atom": -2.973, "structure_is_from": "the Materials Project"}, {"formula": "PuO2", "space_group": "Fm-3m", "share_of_atoms": 0.25, "formation_energy_eV_per_atom": -3.581, "structure_is_from": "the Materials Project"}, {"formula": "O2", "space_group": "C2/m", "share_of_atoms": 0.125, "formation_energy_eV_per_atom": -0.028, "structure_is_from": "the Materials Project"}], "energy_above_that_mixture_meV_per_atom": 37}, "structure": {"cell": {"a": 6.492, "b": 6.816, "c": 6.223}, "sites": [["Mg", "4k", 0, 0, 0.2636], ["Pu", "2b", 0.5, 0, 0], ["Ir", "2c", 0.5, 0, 0.5], ["O", "4g", 0.2064, 0, 0], ["O", "4h", 0.2121, 0, 0.5], ["O", "8n", 0, 0.3055, 0.26]], "relaxed_in": "r²SCAN", "before_relaxation": {"source": "a calculated one from the Alexandria database", "space_group": "Cmmm", "cell": {"a": 6.579, "b": 6.92, "c": 6.261}, "sites": [["Mg", "4k", 0, 0, 0.2604], ["Pu", "2b", 0.5, 0, 0], ["Ir", "2c", 0.5, 0, 0.5], ["O", "4g", 0.2051, 0, 0], ["O", "4h", 0.2136, 0, 0.5], ["O", "8n", 0, 0.3053, 0.2601]]}}, "notes_on_the_results": {"notes": ["Through its 6 O, Mg shares edges with 2 Mg, and corners with 4 Pu and 4 Ir. Through its 6 O, Pu shares edges with 2 Ir, and corners with 8 Mg. Through its 6 O, Ir shares edges with 2 Pu, and corners with 8 Mg.", "The formation energy is relative to hcp Mg, distorted δ-Pu (not its usual form, antiferromagnetic in r²SCAN, unlike the real metal), fcc Ir and O₂ molecules."]}, "run_times": {"relaxation_and_ground_state": ["The learned potential PET-OMat, first guess at the structure, which DFT may not use (12 atoms): 7 s on 4 vCPUs (AMD EPYC).", "r²SCAN single point, 8 runs (12 atoms): from 23 s (72 k-points, spin-polarised) to 2.0 min (192 k-points, light settings) on 4 vCPUs (Intel Xeon), summing to 8.4 min.", "r²SCAN single point, 18 runs (spin-polarised): from 24 s to 2.1 min (both of those: 24 atoms, 96 k-points, light settings) on 16 vCPUs, summing to 17 min.", "r²SCAN relaxation, 3 runs (spin-polarised): from 1.9 min (12 atoms, 300 k-points, 6 steps) to 2.4 min (12 atoms, 300 k-points, 10 steps) on 16 vCPUs (Intel Xeon), summing to 6.4 min.", "r²SCAN single point with band energies, 3 runs (24 atoms, spin-polarised): from 41 s (48 k-points, bands at 14 k-points) to 97 s (150 k-points, bands at 115 k-points) on 16 vCPUs (Intel Xeon), summing to 3.7 min.", "r²SCAN+SOC single point with band energies, 2 runs (24 atoms, 48 k-points): 1.7 min (bands at 14 k-points) and 15 min (with a search for the band edges over many further k-points) on 16 vCPUs.", "Together these used 12 vCPU-hours."]}}